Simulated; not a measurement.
{"fragment": "H", "formula": "H", "covered_by": "PF3*, 3 in the cell, or 3.0 a nm²", "face": "Rh(111)", "about": "Part of a network of reactions for the thermal atomic layer deposition of Rh on itself. The slab was cut from the crystal at rev-vdW-DF2's lattice (a = 3.811 Å), and is 6.6 Å thick, with its lowest 50% of atoms held. In rev-vdW-DF2's tests of this slab with Cl, CO and an adatom, a finer k-mesh than the energies' moved an energy of adsorption by up to 0.01 eV (0.6%), a wider cell (where the site was the same) by 0.04 eV (2.1%), and more held layers by 0.06 eV (3.0%), where the percentages are of those energies' mean size. The clean slab has no moment in rev-vdW-DF2, but r²SCAN+rVV10 has a magnetic state that is 3 meV an atom lower, which isn't used.", "method": "Plane-wave PAW DFT in our DFT code. rev-vdW-DF2 made the structures and vibrations, from starts that learned potentials proposed, and r²SCAN+rVV10, optB88-vdW and RPBE are single points on those structures. optB88-vdW is close kin to rev-vdW-DF2, so their agreement shows little. RPBE has no dispersion, so it binds large fragments too weakly, to the slab and to each other. A star marks what is adsorbed. Energies are electronic, with no zero-point energy unless they say so. PET-MAD ran with D3 dispersion. The slab is Rh64, with its lowest 32 atoms held, in a cell of 1.01 nm² by 22.5 Å, with a dipole correction. Its k-mesh is 2×2 shifted for structures and 3×3 shifted for energies, which are extrapolated from a Gaussian smearing of 0.2 eV. Each energy had a search for lower electronic states. rev-vdW-DF2's also tested for a magnet, and the other methods have spin only where it found one. In a bond or a structure the slab's atoms are marked (s) and the layer's (l), and z is from the slab's highest atom under the layer alone. Atoms count as bonded within 1.22 times the sum of their covalent radii plus 0.1 Å, and hollows of different stacking aren't told apart. Wavenumbers are with the slab held still, so by the reduced mass the stretch of a bond to one of its atoms is too low, by up to about half where that atom is much the lighter. The layer is held still too, so the stretch of a heavy atom's bond to one of its light atoms can be several times too low. The layer's copies are spectators, and whatever the equation names is added to them. Every structure has that same count, which stay whole on the slab but are arranged anew, and its energy is taken against the layer alone, as its own search arranged it, which needn't be the lowest way. What is added can squeeze the spectators into the rest of a small cell, which can cost more than on a wide face at this coverage. Only a metal atom that is added, bare or in a complex, may bond to spectators, and not if one of its ligands is their like. Any other bond to one counts as another species, and so as another step. Whether such a layer would form, or last at a process's temperature, isn't tested here.", "the_layer_alone_in_rev-vdW-DF2": {"copies_by_their_bonds": {"P to 1 Rh": 3}}, "known_errors": ["Against 9 binding energies of H, O and small molecules on Ru, Rh and Ir, derived from measurements, the mean absolute error was 0.33 eV (29% of the mean size) in rev-vdW-DF2, 0.49 (43%) in r²SCAN+rVV10, 0.33 (29%) in optB88-vdW and 0.29 (25%) in RPBE. In rev-vdW-DF2, all of them were too strong. RPBE's error is mostly that of NH₃ and two alkanes, which it binds too weakly or not at all. In rev-vdW-DF2, 7 differences between them of over 0.2 eV (0.61 on average) were 25% off, and 100% had the right sign. So rev-vdW-DF2 missed our pass mark (0.2 eV and 25%, with differences under 50% off and 85% right in sign). Trends between faces are barely tested. No measured case had a halogen, a precursor or a large ligand, or was on Mo or a compound.", "That check is of clean faces. Among spectators only two values were checked, water's binding among O on Ru and CO's barrier to burning among O on Rh (with 0.44 of a layer, against the measured 0.5), and the mean absolute error was 0.18 eV (20% of the mean size) in rev-vdW-DF2, 0.33 (37%) in r²SCAN+rVV10, 0.18 (21%) in optB88-vdW and 0.27 (30%) in RPBE. These are too few for a pass.", "A lower arrangement may exist. A fragment that is no step's reactant has seldom had such a start.", "Of 161 random states and tops on covered faces, a search twice as long from another seed found one lower by over 0.1 eV for 29 (18%), by 1.12 eV at most, and only a higher one for 25. It found one for 1 of the 2 that had none.", "In 14 random cases with no spin in the narrower cells, VASP's r²SCAN+rVV10 gave the saddles' heights over their two ends within 0.008 eV of this program's on average (1.0% of their mean size), and 0.04 eV at worst."], "search": "The learned potential PET-MAD relaxed 56 starts, and then 32 changes to the lowest. Another learned potential relaxed the lowest again. DFT relaxed 5 of the proposed structures.", "reaction": "0.5 H2(g) → H*", "its_energy_eV": {"covered": {"rev-vdW-DF2": -0.51, "r²SCAN+rVV10": -0.63, "optB88-vdW": -0.44, "RPBE": -0.34, "range": "0.29 eV, 60% of their mean size (0.19 eV without RPBE)", "signs": "agree"}, "clean": {"rev-vdW-DF2": -0.52, "r²SCAN+rVV10": -0.64, "optB88-vdW": -0.46, "RPBE": -0.37}}, "rise_from_the_clean_face_eV": {"rev-vdW-DF2": 0.01, "r²SCAN+rVV10": 0.01, "optB88-vdW": 0.01, "RPBE": 0.03, "range": "0.02 eV, of values near zero (0.00 eV without RPBE)", "signs": "too near zero to tell"}, "in_rev-vdW-DF2": {"bonded": "H to 3 Rh", "bonded_on_the_clean_face": "H to 3 Rh", "bonds_to_the_slab_Å": {"H1–Rh(s)": [1.84, 1.85, 1.87]}, "bader_charge_e": -0.16, "work_function_eV": {"the_layer_alone": 5.61, "with_it": 5.61}, "wavenumbers_cm-1": "716 784 1098", "to_the_nearest_spectators_Å": ["H1–F(l) 3.53", "H1–P(l) 4.32", "H1–F(l) 4.77"], "structure_Å": "H1 0.00 0.00 0.82; Rh(s) 0.02 -1.59 -0.16; Rh(s) -1.35 0.77 -0.16; Rh(s) 1.38 0.77 -0.15; F(l) 0.68 -2.76 2.92; P(l) 4.05 0.76 2.13; F(l) 0.70 4.23 2.91"}, "run_times": ["a search for a fragment's layers with the learned potential PET-MAD (96 atoms): 1,648 s on 16 vCPUs (AMD EPYC).", "anneals by molecular dynamics, and relaxations with a learned potential, and not DFT (76 atoms): 96 s on one shared H100.", "relaxations with a learned potential, and not DFT, 2 runs (76 to 77 atoms): 1 to 3 s each on one shared H100.", "rev-vdW-DF2 relaxation of a slab in our DFT code, 9 runs (76 to 77 atoms): 60 to 351 s each on 16 vCPUs (AMD EPYC, Intel Xeon).", "rev-vdW-DF2 single point on a slab in our DFT code, with a search for lower electronic states, 3 runs (76 to 77 atoms): 48 to 549 s each on 16 vCPUs (AMD EPYC, Intel Xeon).", "a search for a fragment's poses with the learned potential PET-MAD (65 atoms): 43 s on 16 vCPUs (AMD EPYC).", "a search for a fragment's poses among spectators with the learned potential PET-MAD (77 atoms): 173 s on 16 vCPUs (AMD EPYC).", "r²SCAN+rVV10 single point on a slab in our DFT code, with a search for lower electronic states, 2 runs (76 to 77 atoms): 117 to 118 s each on 16 vCPUs (AMD EPYC).", "optB88-vdW single point on a slab in our DFT code, with a search for lower electronic states, 2 runs (76 to 77 atoms): 39 to 114 s each on 16 vCPUs (AMD EPYC, Intel Xeon).", "RPBE single point on a slab in our DFT code, with a search for lower electronic states, 2 runs (76 to 77 atoms): 39 to 44 s each on 16 vCPUs (AMD EPYC).", "rev-vdW-DF2 force constants of an adsorbate by finite differences in our DFT code (77 atoms): 88 s on 16 vCPUs (AMD EPYC)."]}